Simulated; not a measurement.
{"formula": "NdYCu2O4", "space_group": "P-3m1", "property": "electric field gradients and quadrupole couplings", "method": {"name": "r²SCAN", "program": "our DFT code", "known_error": "In our tests on 74 crystals, 83 quadrupole couplings of various elements lay typically 10% from the measured ones, and within 25% four times in five, though small ones can be far off."}, "notes": ["The gradients are for atoms at rest. Vzz is the tensor's principal value of largest size. A coupling is the size of eQVzz/h, for the isotope's tabulated quadrupole moment Q (Stone, IAEA, INDC(NDS)-0833, 2021). A site's number counts its element's sites in the structure's order.", "Any hyperfine field from the 4f moments of Nd is left out.", "The remaining notes are on the crystal's structure and ground state.", "Nd is calculated as trivalent, with its 4f electrons held in the core, so their moment and levels are left out. Its PAW file is pslibrary's, regenerated with an added f projector that was set by agreement with VASP.", "r²SCAN binds monovalent Cu in oxides too weakly against divalent Cu and the metal, by about 0.1 eV for each Cu atom in our test against measurement. So it makes Cu₂O unstable against CuO and Cu, though the real one is stable.", "r²SCAN puts Cu's and Ag's filled d levels too high, so such a compound's gap is typically 0.8 to 1.5 eV too narrow, and can close."], "values": {"sites": {"Nd": {"Vzz_1e21_V_per_m2": null}, "Y": {"Vzz_1e21_V_per_m2": 13.6, "asymmetry": 0.0}, "Cu": {"Vzz_1e21_V_per_m2": -9.17, "asymmetry": 0.0, "Vzz_axis": "along c (towards a neighbouring O)", "isotope": "63Cu", "quadrupole_coupling_size_MHz": 48.8, "highest_NQR_line_MHz": 24.4}, "O1": {"Vzz_1e21_V_per_m2": 4.94, "asymmetry": 0.0, "isotope": "17O", "quadrupole_coupling_size_MHz": 3.06, "highest_NQR_line_MHz": 0.918}, "O2": {"Vzz_1e21_V_per_m2": 4.48, "asymmetry": 0.0, "isotope": "17O", "quadrupole_coupling_size_MHz": 2.77, "highest_NQR_line_MHz": 0.832}}}, "structure": {"cell": {"a": 3.641, "c": 11.344}, "sites": [["Nd", "1a", 0, 0, 0], ["Y", "1b", 0, 0, 0.5], ["Cu", "2d", "1/3", "2/3", 0.2552], ["O", "2d", "1/3", "2/3", 0.0964], ["O", "2d", "1/3", "2/3", 0.4142]], "relaxed_in": "r²SCAN", "starting_structure": "a calculated one from the Open Quantum Materials Database"}, "ground_state": {"method": "r²SCAN", "program": "our DFT code", "energy_above_hull_meV_per_atom": 45, "magnetic_order_without_4f_moments": "none"}, "notes_on_the_results": {"notes": ["In 10²¹ V/m², Vzz comes out as +18.9 (asymmetry 0.00) at Nd. That isn't given as a value, since the 4f electrons are frozen as a round shell, which leaves out their own gradient.", "By Löwdin's projections, Cu's d orbitals hold 9.62 electrons, and dxy + dx²−y² − (dxz + dyz)/2 − dz² is +0.33, with z along the axis of Vzz. These counts move charge from anions to cations, so they compare only between sites with like neighbours, and to about 0.03 electron. A positive imbalance makes Vzz more positive, but uneven p orbitals, which aren't counted, often outweigh it."]}, "run_times": {"this_property": ["Our DFT code, r²SCAN single point with electric field gradients (8 atoms, 400 k-points): 11 s on 4 vCPUs (Intel Xeon).", "Our DFT code, r²SCAN single point (8 atoms, 400 k-points): 20 s on 4 vCPUs (Intel Xeon).", "Together these used 2.1 vCPU-minutes."]}}